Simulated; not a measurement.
{"formula": "CrMn2Co", "space_group": "Fm-3m", "property": "relaxed structure and formation energy", "method": {"name": "r²SCAN", "program": "dft", "known_error": "On magnetic metals in our tests, it missed measured formation enthalpies by 0.08 eV per atom and volumes by 2% on average. Its competing phases and elements may have used any of our builds. Put on one zero, their energies agreed within 0.13 meV per atom in nine of ten, but about one magnetic run in fifty ended in another state."}, "notes": ["A learned potential took the relaxation's first steps, and DFT finished it. No distortion of lower symmetry was looked for, except any that an order of spins or orbitals brings, so the crystal may be unstable against one.", "The hull is built from a list of measured and predicted phases of these elements, in the same method. Most of those were relaxed by a learned potential and then loosely by DFT, which in a few left the potential's cell as it was.", "In our tests the cohesive energies of 22 transition metals missed by 0.4 eV per atom on average, and a compound carries its elements' errors in proportion.", "The states at the Fermi level are averaged over about 0.1 eV.", "Our list of phases has no other structure of this formula, so none was compared.", "The relaxed crystal is itself among the listed phases, one from the Materials Project.", "r²SCAN puts the magnetic metals Cr, Fe and Co too low in energy beside many of their compounds, so one that has been made can seem unstable, most of all where that element is among its competing phases. In our tests, the formation energies of CoSb, Co₂P, Zr₂Co, HfCo₂, FeGe, FeSi and Cr₃Si lay about 0.1 to 0.2 eV per atom above measured ones, but those of Pt's alloys with Cr or Fe (CrPt₃, FePt, FePt₃ and Fe₃Pt) lay about as far below.", "r²SCAN can give a metal moments that are too large, or that the real one lacks, and can choose the wrong order.", "r²SCAN's large moments on Mn made several metals' volumes over 5% too large in our tests."], "values": {"formation_energy_eV_per_atom": -0.168, "energy_above_hull_meV_per_atom": 2, "cohesive_energy_eV_per_atom": 3.84, "band_gap_eV": 0.0, "states_at_fermi_level_per_eV_per_atom": 0.35, "unenhanced_sommerfeld_coefficient_mJ_per_K2_per_mol_of_atoms": 0.82, "density_g_per_cm3": 7.22, "volume_Å3_per_atom": 12.7, "magnetic_order": "ferrimagnetic", "kind_of_order_is_decided_in_this_method": true, "net_moment_μB_per_formula_unit": 5.0, "dimensions_of_bonding": 3, "is_polar": false, "nearest_neighbours_Å": {"Cr–Mn": 2.55, "Mn–Co": 2.55}, "neighbours": {"Cr": "8 Mn at 2.55 Å and 6 Co at 2.94 Å", "Mn": "4 Co at 2.55 Å, 4 Cr at 2.55 Å and 6 Mn at 2.94 Å", "Co": "8 Mn at 2.55 Å and 6 Cr at 2.94 Å"}, "lowest_mixture_of_other_formulas": [{"formula": "Mn2Co", "space_group": "I4/mmm", "share_of_atoms": 0.75, "formation_energy_eV_per_atom": -0.227, "structure_is_from": "our own calculations"}, {"formula": "Cr", "share_of_atoms": 0.25}], "energy_above_that_mixture_meV_per_atom": 2}, "structure": {"cell": {"a": 5.88}, "sites": [["Cr", "4a", 0, 0, 0], ["Mn", "8c", 0.25, 0.25, 0.25], ["Co", "4b", 0.5, 0.5, 0.5]], "relaxed_in": "r²SCAN", "before_relaxation": {"source": "a calculated one from the Open Quantum Materials Database", "space_group": "Fm-3m", "cell": {"a": 5.706}, "sites": [["Cr", "4a", 0, 0, 0], ["Mn", "8c", 0.25, 0.25, 0.25], ["Co", "4b", 0.5, 0.5, 0.5]]}}, "notes_on_the_results": {"notes": ["The formation energy is relative to antiferromagnetic bcc Cr, antiferromagnetic δ-Mn (lower in r²SCAN than its usual form) and ferromagnetic fcc Co (lower in r²SCAN than its usual form)."]}, "run_times": {"relaxation_and_ground_state": ["The learned potential PET-OMat, first guess at the structure, which DFT may not use (4 atoms): 9 s on 4 vCPUs (Intel Xeon).", "r²SCAN single point (4 atoms, 6×6×6 k-mesh, spin-polarised): 28 s on 4 vCPUs (AMD EPYC).", "r²SCAN relaxation (4 atoms, 9×9×9 k-mesh, spin-polarised, 8 steps): 11 s on 4 vCPUs (AMD EPYC).", "r²SCAN relaxation, 4 runs (spin-polarised): from 10 s (4 atoms, 16×16×16 k-mesh, 5 steps) to 24 s (8 atoms, 392 k-points, 13 steps) on 16 vCPUs (AMD EPYC), summing to 57 s.", "r²SCAN single point, 11 runs (spin-polarised, light settings): from 6 s (4 atoms, 1,024 k-points) to 18 s (8 atoms, 512 k-points) on 4 vCPUs (AMD EPYC), summing to 2.1 min.", "r²SCAN single point (8 atoms, 864 k-points, spin-polarised): 9 s on 16 vCPUs (AMD EPYC).", "r²SCAN single point with band energies, 2 runs (4 atoms, 16×16×16 k-mesh, spin-polarised): 14 s (bands at 3 k-points) and 15 s (bands at 145 k-points) on 4 vCPUs (AMD EPYC).", "Together these used 31 vCPU-minutes."]}}